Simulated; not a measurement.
{"formula": "Ba4Ga4SnSe12", "space_group": "P-42_1c", "property": "surface energy and band edges", "of": {"face": "(0 0 1)", "termination": "2 Se, with 2 Se at 0.33 Å beneath it as cut"}, "method": {"name": "r²SCAN+rVV10 on a slab, with HSE06 for the band edges that are marked so", "program": "dft", "known_error": "In our tests on ten faces, ionisation energies were on average 0.4 eV off in HSE06 and 0.8 in r²SCAN, and up to 1.1 and 1.7 too low (MgO), and seven faces' affinities 0.3 and 0.4 eV off on average, and up to 0.9 and 1.2; the surface energy is untested."}, "notes": ["The band edges are the crystal's own, and leave out the face's states in the gap.", "The cut isn't flat, but goes round some atoms.", "The cut breaks 8.6 Ba–Se (3.34 to 3.66 Å) and 2.1 Ga–Se (2.41 Å) bonds per nm², besides 2.1 Ba–Se (4.19 Å) contacts, for the two new faces together.", "The slab is bare and stoichiometric. A learned potential (PET-OMat) chose its cut and starting positions, from which r²SCAN+rVV10 relaxed it, with its middle held. A reconstruction may have been missed.", "The remaining notes are on the crystal's structure and ground state.", "The gap in r²SCAN+rVV10 is typically 20 to 30% too narrow, by our tests.", "With spin–orbit coupling a gap in r²SCAN+rVV10 is usually too narrow, so it needn't be nearer the real one than the gap without."], "caution": "The crystal's structure or ground state is in some doubt; see the notes after the results.", "values": {"surface_energy_J_per_m2": 0.58, "ionisation_energy_eV": 5.96, "electron_affinity_eV": 4.03, "ionisation_energy_hse06_eV": 6.26, "electron_affinity_hse06_eV": 3.83, "gap_at_face_eV": 1.57, "filled_surface_states_above_valence_top_eV": 0.36, "tensile_surface_stress_averaged_over_directions_N_per_m": 0.5, "outer_atoms_move_out_from_slab_middle_A": {"Se": -0.02}}, "structure": {"cell": {"a": 13.663, "c": 6.487}, "sites": [["Ba", "8e", 0.0207, 0.3062, 0.4534], ["Ga", "8e", 0.1431, 0.7556, 0.9477], ["Sn", "2a", 0, 0, 0], ["Se", "8e", 0.0138, 0.6417, 0.9559], ["Se", "8e", 0.0919, 0.8947, 0.7422], ["Se", "8e", 0.1961, 0.794, 0.2924]], "relaxed_in": "r²SCAN+rVV10", "starting_structure": "a measured one from the Crystallography Open Database", "slab": {"atoms": 126, "thickness_A": 19.5, "surface_cell": {"a": 13.66, "b": 13.66, "gamma": 90.0}}}, "ground_state": {"method": "r²SCAN+rVV10", "program": "dft", "energy_above_hull_meV_per_atom": 0, "magnetic_order": "none"}, "notes_on_the_results": {"notes": ["The values leave out spin–orbit coupling, which takes the crystal's gap from 1.93 to 1.80 eV, and can move both band edges.", "The remaining notes are on the crystal's structure and ground state.", "The ground state's band edges weren't searched for again with spin–orbit coupling, so its gap with that may be too wide."]}, "run_times": {"this_property": ["The learned potential PET-OMat, first guess at the structure, which DFT may not use (42 atoms): 14 s on 4 vCPUs (AMD EPYC).", "The learned potential PET-OMat, screening and relaxations of candidate slabs, 4 runs: from 2.3 min (at most 128 atoms, 1 face) to 11 min (at most 128 atoms, 10 faces) on 16 vCPUs (AMD EPYC), summing to 22 min.", "r²SCAN+rVV10 relaxation in a fixed cell, 6 runs (cell with vacuum): from 66 s (42 atoms, 6 k-points, 7 steps) to 2.9 min (84 atoms, 6 k-points, 9 steps) on 16 vCPUs (AMD EPYC), summing to 11 min.", "r²SCAN+rVV10 single point, 11 runs: from 20 s (42 atoms, 16 k-points) to 3.3 min (126 atoms, 8 k-points, cell with vacuum) on 16 vCPUs, summing to 12 min.", "r²SCAN+rVV10 single point (42 atoms, 2 k-points, cell with vacuum): 42 s on 4 vCPUs (AMD EPYC).", "r²SCAN+rVV10 single point with band energies, 4 runs: from 21 s (42 atoms, 8 k-points, bands at 1 k-point) to 8.7 min (126 atoms, 8 k-points, bands at 10 k-points, cell with vacuum) on 16 vCPUs (AMD EPYC), summing to 20 min.", "HSE06 single point with band energies (42 atoms, 4 k-points, bands at 2 k-points): 77 s on 32 vCPUs (Intel Xeon).", "HSE06 single point, 3 runs (cell with vacuum): from 53 s (42 atoms, 2 k-points) to 4.1 min (84 atoms, 2 k-points) on 16 vCPUs (AMD EPYC), summing to 6.8 min.", "Together these used 20 vCPU-hours.", "These runs were for 3 cuts of its faces together."]}}